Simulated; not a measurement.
{"formula": "WAl14", "space_group": "P4_2/mnm", "property": "plasma frequency and Fermi velocity", "method": {"name": "r²SCAN", "program": "The DFT code and BoltzTraP2 26.3.1", "known_error": "In our tests on 28 metals, its plasma frequencies missed the measured ones by 13% in the median and were mostly too high, most of all in the magnets Fe and FeSn, at 1.7 and 2.6 times the measured."}, "notes": ["BoltzTraP2 interpolated the bands from 774 irreducible k-points. The sums over the Fermi surface are at 300 K, without spin–orbit coupling. The plasma frequency is Drude's, unscreened. All electrons are taken to have one mean free path λ, which isn't calculated. Correlations that make electrons heavier are left out."], "structure": {"cell": {"a": 9.632, "c": 5.167}, "sites": [["W", "2a", 0, 0, 0], ["Al", "4f", 0.4035, 0.4035, 0], ["Al", "8i", 0.0726, 0.7337, 0], ["Al", "8i", 0.1302, 0.455, 0], ["Al", "8j", 0.1739, 0.1739, 0.2513]], "relaxed_in": "r²SCAN", "starting_structure": "a calculated one from the Open Quantum Materials Database"}, "values": {"plasma_frequency_eV": 4.16, "rms_fermi_velocity_1e5_m_per_s": 5.01, "resistivity_times_mean_free_path_1e-16_ohm_m2": 16.0, "lowest_plasma_frequency_eV": 3.8, "highest_plasma_frequency_eV": 4.8, "resistivity_times_mean_free_path_along_best_axis_1e-16_ohm_m2": 12.0, "resistivity_times_mean_free_path_along_worst_axis_1e-16_ohm_m2": 19.2}, "ground_state": {"method": "r²SCAN", "program": "dft", "energy_above_hull_meV_per_atom": 103, "magnetic_order": "none"}, "notes_on_the_results": {"notes": ["The plasma frequency is 3.80 eV in the ab plane and 4.80 along c, with a root mean square of 4.16. On their own k-mesh, these sums have 0.42 states per eV and atom at the Fermi level.", "The resistivity times λ is 19.2 × 10⁻¹⁶ Ω m² in the ab plane and 12.0 along c, with a harmonic mean of 16.0."]}, "run_times": {"this_property": ["r²SCAN single point with band energies, 9 runs (30 atoms, 90 k-points): from 5 s (bands at 27 k-points) to 58 s (bands at 774 k-points) on 16 vCPUs, summing to 4.5 min.", "BoltzTraP2, band interpolation and Boltzmann transport, 5 runs (30 atoms, 14 bands): from 3 s (27 irreducible k-points) to 13 s (774 irreducible k-points) on 4 vCPUs (AMD EPYC), summing to 34 s.", "Together these used 75 vCPU-minutes."]}}